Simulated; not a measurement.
{"material": "amorphous SiO₂/largely crystalline HfO₂ with an oxide layer of 75% Sc and 25% Zr", "family": "dipole layers between amorphous silica and largely crystalline hafnia", "design": {"dopant": "Sc", "codopant": "Zr", "share": 25}, "added_cations_1e14_per_cm2": {"Sc": 5.44, "Zr": 1.81}, "method": "Learned potentials made this structure. NEP89 quenched the two films, and PET-MAD relaxed them, and then, with every mass set to 25 u, melted the middle of the stack at 5000 K, held it at 3200 K for 4.5 ps, cooled it to 1400 K in 9 ps and then to 100 K, and relaxed it. r²SCAN at 500 eV (PAW, Γ point, dipole correction) then relaxed it for up to 12 steps, towards 0.12 eV/Å. Atoms tagged 0 stayed where the potentials put them, and those tagged 2 moved as one body. The undoped stacks' and crystalline oxides' values were calculated beforehand in the DFT code, with the same PAW files. A threshold shift is the vacuum step of a blank, which is the same stack with a layer of HfO₂, less this stack's.", "check_against_measurements": "This method missed its check: for six elements, differences between mean shifts were 0.32 V off, where 0.25 was allowed and predicting no change gives 0.44. That supports a large change's direction, and not its size. The other quantities are unchecked. Measured with Sc alone, in other stacks: −0.05 V for a whole film of its oxide, with fixed charge taken out (Adachi et al., ECS Transactions 11(4), 157, 2007). No measured shift was compared for Zr.", "limits": "There is no silicon channel, gate metal or fixed charge, and the layer was put at the interface by hand. The potentials have no explicit long-range electrostatics. PET-MAD's energies favour large dipoles more than r²SCAN's do, so it probably exaggerates differences between layers. The slab's free faces can set its gap. The melt's height is fixed by an assumed volume for each oxide, which the added thickness mostly repeats.", "note": "This is one small glass. Its step scatters from glass to glass by 0.6 to 1.2 V, depending on the layer, so only the mean of many is a prediction. A state's shares are as the DFT code divides it among the atoms, and another division would give other shares.", "zero_of_the_shifts": "The blank only adds HfO₂ to HfO₂, which should shift nothing, yet its vacuum step lies 0.26 ± 0.05 V from that of the stack with no layer, for an unknown cause. So the zero of these shifts is unsure by about that much, and those from the blank were mostly more negative than the measured ones. This layer's mean shift is negative from the blank and positive from the stack with no layer, so the calculation doesn't show which way it moves a threshold.", "threshold_shift_of_all_cells_V": {"mean": -0.124, "standard_error": 0.065, "cells": 127, "mean_from_the_stack_with_no_layer": 0.14}, "r2SCAN": {"vacuum_step_hafnia_less_silica_eV": -1.262, "slab_gap_eV": 4.15, "highest_filled_state_shares": {"O": 0.94, "Si": 0.0, "Hf": 0.03, "Zr": 0.0, "Sc": 0.02}, "lowest_empty_state_shares": {"O": 0.3, "Si": 0.01, "Hf": 0.05, "Zr": 0.45, "Sc": 0.18}, "threshold_shift_V": 0.346, "largest_force_left_eV_per_angstrom": 0.106, "dopants": {"Sc": {"effective_coordination_number": 4.78, "oxygen_bond_angstrom": 2.063, "share_of_its_oxygens_on_Si": 0.35, "share_of_its_oxygens_on_Hf": 0.61}, "Zr": {"effective_coordination_number": 4.97, "oxygen_bond_angstrom": 2.07, "share_of_its_oxygens_on_Si": 0.4, "share_of_its_oxygens_on_Hf": 0.5}}, "Si_O_Si_bridges": 42, "oxygens_on_one_Si": 13, "O_O_bonds": 0}, "structure_from_the_learned_potentials": {"cell_angstrom": [10.5, 10.5, 29.0], "elements": "O O O O O O O O O O Si O O Si O Si O Si Si Si O O Si O Si Si O O O O O O O O O Si Si Si Si O O O O Si Si Si Si O O O O O O Si O Si Si Si O Si Si O O O Si O O O O O O O O O Hf O O Hf O O O O Hf Hf O Hf Hf O O O O O O O Hf Hf Hf O O O Hf O O O O Hf O O O O O Hf Hf O O O O Hf O O O Hf Hf O O Hf Hf O O O Hf O Hf O O Hf Hf O Hf O Hf O O O O O O Zr O O O O Sc Zr O O Sc Sc O Sc Sc O O O Sc", "tags": "111111010110011001101100110001111110100000001100101011010100010101000000212212122222111121121111122112211112221212222211212122112222211111212211111111111111111111111", "positions_angstrom": [[6.657, 6.144, 15.699], [3.748, 9.36, 15.805], [9.376, 10.073, 10.838], [1.23, 0.525, 10.112], [10.052, 5.129, 10.956], [4.624, 2.597, 18.065], [4.453, 9.65, 6.789], [9.777, 10.241, 13.448], [8.537, 1.467, 6.341], [8.338, 7.019, 10.542], [3.609, 5.581, 11.99], [7.376, 3.233, 5.028], [0.946, 4.693, 7.03], [3.86, 2.684, 12.279], [5.716, 0.128, 10.631], [6.876, 3.673, 8.951], [5.668, 2.308, 6.553], [5.909, 0.396, 12.222], [1.639, 2.088, 10.308], [7.638, 4.477, 6.069], [7.597, 4.594, 10.04], [6.968, 2.112, 9.431], [7.037, 1.801, 5.813], [3.736, 7.984, 8.848], [0.182, 0.132, 14.742], [10.357, 10.287, 9.581], [4.227, 7.091, 6.442], [0.634, 2.072, 6.621], [2.06, 8.692, 6.923], [7.83, 8.645, 12.44], [4.468, 4.176, 12.269], [4.069, 6.077, 10.528], [7.498, 0.647, 12.483], [0.697, 2.827, 11.396], [0.199, 4.388, 13.403], [10.15, 5.696, 7.053], [7.177, 7.392, 11.62], [1.544, 3.213, 7.359], [5.978, 0.838, 9.2], [6.539, 0.26, 5.436], [0.088, 8.867, 8.755], [5.784, 6.479, 8.418], [7.687, 3.846, 7.567], [4.573, 2.698, 7.679], [3.226, 9.019, 17.319], [4.894, 7.127, 9.639], [0.469, 8.68, 7.173], [9.09, 5.178, 5.928], [5.905, 7.859, 10.678], [5.279, 3.87, 8.593], [5.206, 9.851, 13.247], [10.352, 9.984, 6.397], [3.148, 2.214, 10.916], [8.67, 10.023, 12.299], [9.738, 0.863, 8.528], [0.617, 4.394, 11.872], [5.798, 6.813, 6.811], [8.874, 5.617, 10.005], [4.536, 1.378, 8.635], [9.944, 0.983, 6.927], [3.575, 8.362, 7.259], [4.037, 6.402, 13.296], [6.461, 5.6, 5.982], [9.689, 6.814, 16.164], [6.073, 9.755, 6.652], [5.121, 1.761, 12.654], [9.519, 5.755, 8.547], [6.605, 8.215, 6.5], [3.15, 3.108, 7.018], [6.627, 10.364, 8.068], [1.504, 2.949, 8.947], [10.481, 7.232, 6.656], [4.576, 1.362, 22.155], [4.232, 10.293, 18.138], [1.074, 8.083, 23.544], [1.071, 9.337, 21.961], [8.147, 9.71, 18.512], [6.322, 5.498, 22.444], [6.28, 7.965, 19.937], [1.076, 6.611, 22.157], [6.322, 4.123, 23.914], [8.07, 9.339, 21.962], [9.823, 5.5, 22.444], [4.575, 2.831, 23.546], [2.749, 8.193, 20.031], [0.637, 3.752, 19.699], [7.993, 1.116, 19.642], [10.467, 1.72, 15.181], [8.073, 6.614, 22.154], [2.204, 7.572, 17.109], [3.065, 5.33, 20.422], [1.076, 4.085, 21.964], [0.813, 2.194, 18.206], [6.306, 0.091, 20.33], [9.68, 2.544, 16.926], [1.087, 9.424, 19.835], [4.735, 9.286, 19.855], [2.825, 1.684, 23.972], [2.823, 4.124, 23.923], [9.737, 10.441, 20.343], [8.04, 4.236, 19.76], [9.819, 1.685, 23.972], [2.825, 6.935, 23.972], [6.227, 5.319, 20.283], [2.722, 2.965, 19.738], [2.866, 6.536, 18.911], [2.824, 2.006, 16.285], [6.323, 9.375, 23.92], [8.074, 1.366, 22.146], [4.574, 6.613, 22.153], [2.792, 0.266, 20.281], [9.821, 0.249, 22.445], [4.684, 3.832, 19.804], [6.322, 6.932, 23.971], [9.823, 6.934, 23.97], [4.579, 9.338, 21.959], [4.57, 4.086, 21.963], [2.823, 0.249, 22.444], [10.263, 8.031, 19.366], [9.382, 2.609, 20.07], [1.072, 1.361, 22.161], [8.878, 8.6, 16.885], [4.575, 8.083, 23.544], [8.023, 7.063, 18.222], [2.824, 9.376, 23.913], [8.073, 2.833, 23.54], [2.83, 1.398, 18.437], [6.641, 2.724, 19.943], [8.073, 4.091, 21.958], [6.328, 1.682, 23.969], [8.072, 8.083, 23.545], [9.822, 4.126, 23.916], [6.326, 0.246, 22.444], [9.813, 5.224, 20.393], [8.018, 1.656, 17.706], [8.222, 5.267, 16.53], [8.339, 8.407, 19.943], [1.388, 5.25, 18.281], [1.073, 2.834, 23.549], [7.447, 8.932, 15.727], [2.824, 5.496, 22.449], [9.818, 9.376, 23.917], [1.884, 9.926, 17.941], [9.392, 4.201, 18.151], [2.858, 2.466, 13.558], [6.925, 4.638, 17.972], [10.491, 4.236, 16.017], [3.519, 0.87, 14.808], [6.813, 6.232, 12.658], [4.395, 7.907, 18.124], [8.033, 3.393, 15.81], [2.414, 4.88, 15.476], [5.671, 5.472, 14.061], [1.019, 5.964, 16.43], [2.067, 5.127, 11.778], [4.324, 5.24, 18.21], [6.08, 6.505, 18.458], [1.21, 3.35, 14.632], [5.238, 3.766, 15.419], [3.786, 3.93, 16.616], [5.726, 9.428, 15.114], [1.752, 0.016, 14.394], [5.506, 0.885, 15.555], [10.207, 9.786, 16.032], [6.374, 2.456, 16.55]]}, "structure_after_r2SCAN": {"cell_angstrom": [10.5, 10.5, 29.0], "elements": "O O O O O O O O O O Si O O Si O Si O Si Si Si O O Si O Si Si O O O O O O O O O Si Si Si Si O O O O Si Si Si Si O O O O O O Si O Si Si Si O Si Si O O O Si O O O O O O O O O Hf O O Hf O O O O Hf Hf O Hf Hf O O O O O O O Hf Hf Hf O O O Hf O O O O Hf O O O O O Hf Hf O O O O Hf O O O Hf Hf O O Hf Hf O O O Hf O Hf O O Hf Hf O Hf O Hf O O O O O O Zr O O O O Sc Zr O O Sc Sc O Sc Sc O O O Sc", "tags": "111111010110011001101100110001111110100000001100101011010100010101000000212212122222111121121111122112211112221212222211212122112222211111212211111111111111111111111", "positions_angstrom": [[6.508, 5.966, 15.68], [3.698, 9.155, 15.615], [9.243, 10.018, 10.763], [1.153, 0.506, 10.156], [10.037, 5.183, 10.956], [4.494, 2.37, 17.877], [4.453, 9.65, 6.789], [9.761, 10.054, 13.32], [8.537, 1.467, 6.341], [8.263, 7.02, 10.495], [3.605, 5.481, 11.917], [7.376, 3.233, 5.028], [0.946, 4.693, 7.03], [3.802, 2.584, 12.228], [5.705, 0.083, 10.603], [6.876, 3.673, 8.951], [5.668, 2.308, 6.553], [5.858, 0.276, 12.205], [1.582, 2.068, 10.298], [7.638, 4.477, 6.069], [7.607, 4.58, 10.04], [6.96, 2.113, 9.443], [7.037, 1.801, 5.813], [3.736, 7.984, 8.848], [0.158, -0.064, 14.612], [10.304, 10.267, 9.581], [4.227, 7.091, 6.442], [0.634, 2.072, 6.621], [2.06, 8.692, 6.923], [7.744, 8.559, 12.436], [4.449, 4.059, 12.198], [4.061, 5.971, 10.454], [7.438, 0.557, 12.498], [0.652, 2.829, 11.39], [0.19, 4.438, 13.377], [10.15, 5.696, 7.053], [7.112, 7.308, 11.607], [1.544, 3.213, 7.359], [5.978, 0.838, 9.2], [6.539, 0.26, 5.436], [0.088, 8.867, 8.755], [5.784, 6.479, 8.418], [7.687, 3.846, 7.567], [4.573, 2.698, 7.679], [3.106, 8.788, 17.095], [4.864, 7.088, 9.627], [0.469, 8.68, 7.173], [9.09, 5.178, 5.928], [5.824, 7.806, 10.714], [5.279, 3.87, 8.593], [5.157, 9.702, 13.188], [10.352, 9.984, 6.397], [3.11, 2.147, 10.852], [8.589, 9.923, 12.242], [9.738, 0.863, 8.528], [0.592, 4.41, 11.843], [5.798, 6.813, 6.811], [8.856, 5.63, 9.993], [4.536, 1.378, 8.635], [9.944, 0.983, 6.927], [3.575, 8.362, 7.259], [4.026, 6.285, 13.231], [6.461, 5.6, 5.982], [9.561, 6.59, 15.985], [6.073, 9.755, 6.652], [5.001, 1.597, 12.666], [9.519, 5.755, 8.547], [6.605, 8.215, 6.5], [3.15, 3.108, 7.018], [6.627, 10.364, 8.068], [1.504, 2.949, 8.947], [10.481, 7.232, 6.656], [4.381, 1.104, 21.935], [4.094, 10.065, 17.952], [0.879, 7.826, 23.325], [0.876, 9.079, 21.742], [7.906, 9.437, 18.376], [6.128, 5.241, 22.224], [6.103, 7.697, 19.692], [0.881, 6.354, 21.937], [6.127, 3.866, 23.695], [7.875, 9.081, 21.742], [9.629, 5.243, 22.224], [4.381, 2.574, 23.326], [2.538, 7.95, 19.799], [0.475, 3.54, 19.481], [7.831, 0.849, 19.453], [10.384, 1.519, 15.001], [7.878, 6.357, 21.934], [2.084, 7.352, 16.845], [2.848, 5.095, 20.198], [0.882, 3.828, 21.745], [0.672, 1.955, 18.01], [6.103, -0.154, 20.125], [9.562, 2.309, 16.738], [0.929, 9.222, 19.59], [4.572, 9.042, 19.641], [2.631, 1.426, 23.752], [2.628, 3.867, 23.703], [9.582, 10.206, 20.138], [7.867, 3.975, 19.556], [9.624, 1.428, 23.752], [2.631, 6.678, 23.752], [6.05, 5.069, 20.059], [2.572, 2.731, 19.52], [2.692, 6.295, 18.682], [2.735, 1.78, 16.088], [6.128, 9.118, 23.7], [7.879, 1.109, 21.926], [4.379, 6.356, 21.933], [2.591, 0.035, 20.062], [9.626, -0.008, 22.225], [4.528, 3.59, 19.593], [6.128, 6.675, 23.751], [9.629, 6.677, 23.75], [4.385, 9.08, 21.74], [4.376, 3.829, 21.744], [2.628, -0.008, 22.224], [10.073, 7.932, 18.872], [9.228, 2.371, 19.87], [0.878, 1.104, 21.942], [8.91, 8.372, 16.816], [4.38, 7.825, 23.324], [7.9, 6.723, 18.085], [2.629, 9.118, 23.693], [7.879, 2.576, 23.321], [2.693, 1.179, 18.213], [6.475, 2.462, 19.738], [7.879, 3.833, 21.739], [6.133, 1.424, 23.749], [7.878, 7.826, 23.326], [9.627, 3.869, 23.696], [6.131, -0.011, 22.224], [9.629, 5.019, 20.177], [7.912, 1.403, 17.519], [8.142, 5.053, 16.402], [8.131, 8.083, 19.734], [1.207, 5.055, 18.044], [0.879, 2.577, 23.329], [7.417, 8.706, 15.705], [2.63, 5.239, 22.229], [9.624, 9.119, 23.697], [1.765, 9.7, 17.704], [9.241, 3.956, 17.971], [2.77, 2.343, 13.459], [6.756, 4.315, 17.756], [10.384, 4.007, 15.872], [3.507, 0.662, 14.614], [6.795, 6.105, 12.607], [4.234, 7.673, 17.915], [7.937, 3.2, 15.63], [2.324, 4.633, 15.29], [5.618, 5.307, 13.992], [0.91, 5.756, 16.157], [2.061, 5.073, 11.698], [4.164, 5.004, 18.006], [5.918, 6.24, 18.165], [1.106, 3.145, 14.47], [5.145, 3.57, 15.231], [3.672, 3.688, 16.415], [5.718, 9.248, 15.065], [1.717, -0.177, 14.241], [5.445, 0.693, 15.471], [10.154, 9.6, 15.899], [6.295, 2.308, 16.441]]}, "run_times": ["melt and quench of 2 cells with the learned potential PET-MAD, 64 runs (165 atoms): 1,986 to 4,777 s each on 4 vCPUs (AMD EPYC, Intel Xeon).", "r²SCAN relaxation, 128 runs (165 atoms): 116 to 967 s each on 16 vCPUs (AMD EPYC, Intel Xeon).", "HSE06 single point, 4 runs (165 atoms): 430 to 681 s each on 16 vCPUs (AMD EPYC)."]}